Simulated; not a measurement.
{"formula": "Sc2Pt5Ga", "space_group": "Pbam", "property": "optical response and colour of a metal", "method": {"name": "r²SCAN", "program": "dft", "known_error": "In our tests on 21 metals, its reflectance near 633 nm missed the measured one by 4 percentage points in the median, but by 19 to 28 in copper, TiN and AuAl₂, and in an earlier test by 38 in VN."}, "notes": ["The spectrum is that of independent particles, without local fields or spin–orbit coupling. The free electrons' damping isn't calculated, but taken as 0.1 eV. The transitions between bands are smeared by 0.1 eV, and their lifetimes, which would smooth peaks and dips, are left out.", "A reflectance is a flat surface's at normal incidence, and the colour is that of its mirror reflection in daylight. They and ε are means over polarisations. The film is free-standing and has that mean ε, and the sunlight is AM1.5G. The sphere is far smaller than the wavelength, and a value for a range is a mean over photon energy.", "The lowest plasmon is taken as the first energy at which ε₁ rises through zero with an ε₂ under 2, or under 5 if that zero is sharp. The strongest peak of energy loss can lie far higher. Over 8 eV ε₁ often grazes zero, so the plasmon can be many eV wide, and another zero could have counted. Its energy hasn't been tested against measurement."], "values": {"unscreened_plasma_energy_of_free_electrons_eV": 2.93, "least_unscreened_plasma_energy_over_polarisations_eV": 2.8, "polarisation_of_plasmon_and_onset": "along b", "lowest_plasmon_eV": 12.66, "interband_onset_eV": null, "reflectance_percent": {"450 nm": 60, "550 nm": 60, "633 nm": 59, "650 nm": 59}, "permittivity_at_633_nm": {"ε1": 12, "ε2": 37}, "interband_ε2": {"0.5 eV": 39, "0.75 eV": 25, "1 eV": 19, "1.25 eV": 21, "1.5 eV": 26, "2 eV": 36, "3 eV": 17, "5 eV": 9.6}, "colour_CIELAB": {"L*": 82, "a*": -2, "b*": 1, "C*": 2}, "sunlight_absorbed_by_an_opaque_piece_percent": 44, "daylight_through_a_10_nm_film_percent": 12, "width_of_hyperbolic_range_eV": 0.0, "absorption_of_a_small_sphere_in_water_um2_per_um3": {"400 to 700 nm": 10, "700 to 1350 nm": 2.9}, "mean_interband_ε2_from_800_to_2500_nm": 24}, "structure": {"cell": {"a": 5.636, "b": 11.213, "c": 4.006}, "sites": [["Sc", "4g", 0.2012, 0.1379, 0], ["Pt", "2b", 0, 0, 0.5], ["Pt", "4g", 0.2067, 0.3898, 0], ["Pt", "4h", 0.0456, 0.7462, 0.5], ["Ga", "2d", 0, 0.5, 0.5]], "relaxed_in": "r²SCAN", "starting_structure": "a calculated one from the Alexandria database"}, "ground_state": {"method": "r²SCAN", "program": "dft", "energy_above_hull_meV_per_atom": 5, "magnetic_order": "none"}, "notes_on_the_results": {"notes": ["The free electrons' plasma energy is 2.93 eV (2.9 along a, 3.1 along b and 2.8 along c). The plasmon is given for light polarised along b, where the crystal conducts best. That polarisation's ε₁ first rises through zero at 0.87 eV, but with an ε₂ of 27 that is too damped to count as a plasmon. The lowest zero that is sharp, or has little loss, is the plasmon at 12.66 eV.", "Up to 8 eV, the mean ε₂ of the transitions between bands has a local peak of 37 at 2.0 eV. For light polarised along b, the ε₂ of the transitions between bands is already over 1 at 0.3 eV, the lowest energy that is looked at, so no onset is given. A clear window, in which it stays under 1 just above the plasmon, is looked for only where the plasmon lies under 5 eV.", "At 633 nm, depending on the polarisation, it reflects 61% along a, 61% along b and 56% along c, a contrast of 5 points.", "The absorption of a small sphere of it in water has no strong, clear peak between 0.5 and 5 eV, but rises to 56 μm² per μm³ by 5 eV. The sphere's plasmon needs ε₁ near −3.5 and a small ε₂.", "From 3.28 eV to 4.16 eV, ε₁ is negative for one polarisation and positive for another, and that is the widest of several such stretches. But to count as hyperbolic it has to be larger in size than ε₂ in both, and no such range is 0.05 eV wide. Within that stretch it comes nearest at 3.50 eV, where ε is −1.4 + 13i along a, −0.03 + 13i along b and 1.7 + 16i along c."]}, "run_times": {"this_property": ["r²SCAN single point with independent-particle optics (16 atoms, 240 k-points, 120-point k-mesh for the optics, 273 bands, k·p interpolation between the k-points): 5.0 min on 4 vCPUs (Intel Xeon)."]}}